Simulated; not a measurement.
{"formula": "YSc4Sb5", "space_group": "Immm", "property": "Bader charges", "method": {"name": "r²SCAN+rVV10, with Bader's analysis of the density", "program": "our DFT code", "known_error": "In our tests on over 100 crystals, our DFT code's and VASP's mean charges of an element differed by 0.01 e in the median, and by about 0.3 e at most, in perchlorates, where our DFT code's match a calculation with all the electrons."}, "notes": ["Sites are numbered by element in the order of the structure's list, and are given only where an element's atoms differ by 0.05 e or more.", "A Bader charge is not an oxidation state: in a salt it's usually smaller, and in an alloy it also counts how the atoms share the space.", "Our own script averages the atoms' charges, and gives any maximum of the density on a bond between two like atoms of a non-metal or metalloid to those atoms.", "Electrons between the atoms, as in an electride, count as an atom's unless the density has a maximum there.", "The values leave out spin–orbit coupling."], "values": {"mean_charges_e": {"Y": 1.7, "Sc": 1.59, "Sb": -1.61}, "charges_of_unlike_sites_e": {"Sb1": -1.64, "Sb2": -1.62, "Sb3": -1.58}, "mean_basin_volumes_Å3": {"Y": 16.1, "Sc": 12.4, "Sb": 39.0}}, "structure": {"cell": {"a": 4.19, "b": 5.945, "c": 20.922}, "sites": [["Y", "2a", 0, 0, 0], ["Sc", "4i", 0, 0, 0.2029], ["Sc", "4i", 0, 0, 0.3997], ["Sb", "2d", 0.5, 0, 0.5], ["Sb", "4j", 0.5, 0, 0.1059], ["Sb", "4j", 0.5, 0, 0.301]], "relaxed_in": "r²SCAN+rVV10", "starting_structure": "a calculated one from the Alexandria database"}, "ground_state": {"method": "r²SCAN+rVV10", "program": "our DFT code", "energy_above_hull_meV_per_atom": 14, "magnetic_order": "none"}, "run_times": {"this_property": ["Our DFT code, r²SCAN+rVV10 single point with Bader charges (10 atoms, 336 k-points): 16 s on 16 vCPUs (AMD EPYC)."]}}